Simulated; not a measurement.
{"material": "perovskite SrHfO₃ with 2 Nb for Hf and 1 Sr vacancy in 8 formula units, in the lowest arrangement found, stress-free", "wanted": "its permittivity, soft modes and gap, as a capacitor's dielectric", "series": ["perovskite SrMO₃ with 2 Nb for M and 1 Sr vacancy in 8 formula units, in the lowest arrangement found, stress-free: M changes", "perovskite SrHfO₃ with 2 M for Hf and 1 Sr vacancy in 8 formula units, in the lowest arrangement found, stress-free: M changes", "perovskite AHfO₃ with 2 Nb for Hf and 1 A vacancy in 8 formula units, in the lowest arrangement found, stress-free: A changes"], "method": "Plane-wave PAW DFT in VASP 6.6.1 (a patched build, r10), at 0 K and without spin, in a neutral periodic cell, Sr₇Hf₆Nb₂O₂₄. It has a cutoff of 600 eV, mostly the GW potentials, a correction for Pulay stress, and 8 k-points, moved a quarter of a step off Γ. The learned potential PET-MAD relaxed all 3 distinct arrangements of the added and missing atoms. It then searched for distortions from 40 shaken starts, and PBEsol relaxed its lowest 3 minima and went on from the lowest. Each functional relaxed the atoms and the lattice itself, and went on downhill wherever a vibration at Γ was unstable, alone or with a strain, whose stiffness was taken from the learned potential. So only distortions with this cell's period were tried. Force constants are by central differences: along all 114 directions in PBEsol, and along the soft and polar ones (22 in r²SCAN+rVV10 and 23 in the LDA) in the others, with PBEsol's between the rest. Optical permittivities and Born charges are by perturbation theory, which VASP doesn't have for meta-GGAs. So each permittivity that is labelled r²SCAN+rVV10 has that functional's structure and forces, but PBEsol's optical part and Born charges on that structure. For fields of 1 MV/cm, the atoms are relaxed at fixed strain under the field's forces on their zero-field Born charges, with the symmetry that the field leaves. Gaps are on a finer mesh through Γ. A hybrid's is for the r²SCAN+rVV10 structure, as PBEsol's gap there plus the hybrid's change from it on a coarse mesh. The dielectric-dependent hybrid is PBE0 with its share of exact exchange set to 1 over PBEsol's mean optical permittivity there.", "definitions": "Permittivities are relative and at fixed strain, for one domain with classical ions at 0 K, and have no part from moving walls, hopping defects or carriers. a, b and c are the conventional axes of the ideal perovskite structure, as this cell deforms them. Where it shears them, values along a, b and c are along the three perpendicular directions that lie nearest to them. A mean is a third of the trace. A numerical range is for every force constant being 0.1 eV/Å² stiffer or softer, and a permittivity is given as over a value where a direction that carries a dipole is too flat to resolve. The permittivity between two fields is the change in electric displacement over the change in field, each applied to the relaxed cell. An axis's soft mode is the lowest transverse vibration that gives at least a tenth of the ions' permittivity along it, or else the one that gives most. Where several give about a tenth, a slight change in the forces can change which that is. A negative frequency is an imaginary one. A polar distortion is one that allows a polarisation which the ions on their ideal sites wouldn't, and may be only a dopant's off-centring. Shifts are from the nearest ideal sites, less the anions' mean shift. Their polarisation has no part from the electrons, and includes that of the atoms that move around a dopant or vacancy, which isn't ferroelectricity. Space groups hold within 0.012 Å, and coordinations are Hoppe's effective ones. A cell's framework is the bonds of the cations on Hf's sites, up to 1.3 times each one's mean length. The cell counts as its phase while it keeps most of the ideal framework's bonds, gains few others, and keeps roughly its shape, so it may be tilted, distorted, or rebuilt around a dopant.", "known_errors": ["Against measurements, where the first method is judged by marks that were set beforehand. In these checks alone, a cell with any polar distortion counts as having a 1/ε of 0, since none of the measured crystals is ferroelectric.", "1/ε of zirconates, hafnates, scandates and like perovskites at room temperature, in r²SCAN+rVV10, PBEsol and the LDA: 22 values are off by a mean 10%, 13% and 11%, or with signs −2.5%, −8% and −2.3% (mark 20%). That passes.", "1/ε between undoped oxides or their axes, in r²SCAN+rVV10, PBEsol and the LDA: 20 changes are off by 23%, 24% and 26% of their mean size (mark 50%); the sign is right in 20, 20 and 20 of 20 (mark 80%). That passes. Scored again afterwards, with each polar cell's own permittivity: 20 changes are off by 24%, 26% and 26% of their mean size; the sign is right in 20, 19 and 20 of 20.", "1/ε with doping or alloying, in rutile, perovskites and MgO, where Al in rutile has only a sign, in r²SCAN+rVV10, PBEsol and the LDA: 7 changes are off by 132%, 122% and 136% of their mean size (mark 50%); the sign is right in 8, 5 and 7 of 10 (mark 80%). That misses. Scored again afterwards, with each polar cell's own permittivity: 7 changes are off by 62%, 72% and 63% of their mean size; the sign is right in 8, 6 and 7 of 10.", "The permittivity in a field has no check against measurements for such oxides.", "Undoped oxides' soft modes at room temperature, in r²SCAN+rVV10, PBEsol and the LDA: 11 values are off by a mean 17%, 27% and 15%, or with signs −14%, −27% and −9% (mark 15%). That misses.", "Undoped oxides' lattice constants at room temperature, in r²SCAN+rVV10, PBEsol and the LDA: 12 values are off by a mean 0.2%, 0.3% and 1.2%, or with signs −0.2%, −0.3% and −1.2% (mark 0.5%). That passes.", "Undoped oxides' optical permittivity, which for the first method is PBEsol's on its structure, in r²SCAN+rVV10, PBEsol and the LDA: 7 values are off by a mean 15%, 16% and 15%, or with signs 15%, 16% and 15% (mark 10%). That misses.", "Undoped oxides' gaps, mostly optical ones, in HSE06, the dielectric-dependent hybrid, r²SCAN+rVV10, PBEsol and the LDA: 18 values are off by a mean 8%, 6%, 29%, 42% and 40%, or with signs −2.6%, 3.0%, −29%, −42% and −40% (mark 10%); 11 changes are off by 38%, 20%, 38%, 48% and 43% of their mean size (mark 50%); the sign is right in 10, 11, 10, 9 and 10 of 11 (mark 80%). That passes.", "A ferroelectric cell's permittivity is that of one frozen domain. So a dopant or strain that makes it more polar can lower it here, and yet raise it at room temperature, by bringing the Curie point nearer. No such permittivity has a check against measurements.", "A finer k-mesh moved a soft mode's force constant by up to 0.1 eV/Å² in rutile, anatase and SrTiO₃, which is about 3% of a permittivity of 100, and 30% of one of 1,000. Equivalent axes can differ by as much. Four cases were repeated whole on finer meshes, which moved their gaps by under 1%.", "In the first 63 repeats in Quantum ESPRESSO, with other potentials, PBEsol's 1/ε differed by a median 3%. Soft crystals differed more: KTaO₃'s permittivity was about 330 here and 2,500 there, and BaO's 109 and 75.", "A doped cell is one arrangement, and not an average over them. So the arrangement, and the cell's shape, can decide the sign of a change, and of a trend with the share.", "The learned potential slightly favours polar forms. Of the first 135 cells that were searched again from another seed, two ended lower, by 1 and 4 meV per formula unit. "], "doubts": ["Some of these results are doubtful; see the notes after them."], "static_permittivity_along_a_b_c": {"r²SCAN+rVV10": [41.2, 42.7, 40.8], "PBEsol": [45.9, 47.1, 43.5], "LDA": [39.8, 40.5, 37.2]}, "mean_static_permittivity": {"r²SCAN+rVV10": 41.6, "PBEsol": 45.5, "LDA": 39.2}, "principal_static_permittivities": {"r²SCAN+rVV10": [35.8, 41.2, 47.8], "PBEsol": [38.8, 45.8, 51.9], "LDA": [34.2, 39.8, 43.5]}, "optical_permittivity_along_a_b_c": {"PBEsol on the r²SCAN+rVV10 structure": [4.69, 4.67, 4.73], "PBEsol": [4.69, 4.67, 4.73], "LDA": [4.7, 4.69, 4.75]}, "along b (the most polarisable axis in PBEsol)": {"static_permittivity's_numerical_range": {"r²SCAN+rVV10": [41.0, 45.1], "PBEsol": [44.9, 50.0], "LDA": [38.9, 42.6]}, "permittivity_between_fields_of_±1_MV_per_cm": {"r²SCAN+rVV10": 42.6, "PBEsol": 46.8, "LDA": 40.4}, "polarisation_gained_in_each_field_uC_per_cm2": {"r²SCAN+rVV10": [3.7, 3.67], "PBEsol": [4.08, 4.03], "LDA": [3.51, 3.47]}, "energy_stored_in_each_field_J_per_cm3": {"r²SCAN+rVV10": [1.84, 1.83], "PBEsol": [2.04, 2.0], "LDA": [1.76, 1.73]}}, "soft_mode_along_a_b_c_per_cm": {"r²SCAN+rVV10": [176, 199, 178], "PBEsol": [169, 89, 196], "LDA": [170, 178, 175]}, "its_share_of_the_ions'_permittivity": {"r²SCAN+rVV10": [0.1, 0.1, 0.11], "PBEsol": [0.11, 0.12, 0.09], "LDA": [0.14, 0.13, 0.11]}, "the_cell's_lowest_and_highest_optical_vibration_per_cm": {"PBEsol": [67, 841]}, "gap_eV": {"r²SCAN+rVV10": 3.67, "PBEsol": 3.22, "LDA": 3.25, "HSE06": 4.73, "dielectric-dependent hybrid": 5.16}, "dielectric-dependent_hybrid's_share_of_exact_exchange": 0.213, "space_group": {"r²SCAN+rVV10": "P1, with a polar distortion", "PBEsol": "P1, with a polar distortion", "LDA": "P1, with a polar distortion"}, "a_b_c_A": {"r²SCAN+rVV10": [4.039, 4.047, 4.058], "PBEsol": [4.034, 4.042, 4.054], "LDA": [4.0, 4.008, 4.022]}, "angles_deg": {"r²SCAN+rVV10": [89.9, 90.2, 90.1], "PBEsol": [90.0, 90.2, 90.2], "LDA": [90.0, 90.2, 90.2]}, "volume_per_formula_unit_A3": {"r²SCAN+rVV10": 66.32, "PBEsol": 66.11, "LDA": 64.48}, "mean_polar_shift_of_Hf_along_a_b_c_A": {"r²SCAN+rVV10": [0.005, -0.004, 0.019], "PBEsol": [0.005, -0.006, 0.022], "LDA": [0.004, -0.007, 0.023]}, "polarisation_of_the_ions'_shifts_by_formal_charges_uC_per_cm2": {"r²SCAN+rVV10": 3.4, "PBEsol": 4.1, "LDA": 4.3}, "mean_angle_at_the_anions_that_join_octahedra_deg": {"r²SCAN+rVV10": 160.9, "PBEsol": 159.9, "LDA": 158.9}, "what_explains_them_in_r²SCAN+rVV10": {"by_element": {"Sr": {"mean_bond_A": 2.71, "shortest_bond_A": 2.51, "coordination": 9.1, "largest_shift_A": 0.14, "mean_PBEsol_born_charge_along_a_b_c_e": [2.46, 2.51, 2.52]}, "Hf": {"mean_bond_A": 2.071, "shortest_bond_A": 2.025, "coordination": 6.0, "largest_shift_A": 0.06, "mean_PBEsol_born_charge_along_a_b_c_e": [6.05, 5.98, 6.13]}, "Nb": {"mean_bond_A": 1.992, "shortest_bond_A": 1.944, "coordination": 6.0, "largest_shift_A": 0.04, "mean_PBEsol_born_charge_along_a_b_c_e": [7.26, 7.18, 7.22]}, "O": {"largest_shift_A": 0.45, "mean_PBEsol_born_charge_along_a_b_c_e": [-2.84, -2.83, -2.87]}}, "framework's_bonds": {"ideal": 48, "lost": 0, "new": 0}, "valence_edge": {"over_the_mean_potential_at_the_oxygen_cores_eV": 121.78, "elements'_shares": {"O": 0.96}}, "conduction_edge": {"over_the_mean_potential_at_the_oxygen_cores_eV": 125.46, "elements'_shares": {"Nb": 0.59, "Hf": 0.25, "O": 0.11, "Sr": 0.05}}}, "changes": {"from": "perovskite SrHfO₃, stress-free", "1000 over the mean static permittivity": {"r²SCAN+rVV10": -12.4, "PBEsol": -11.3, "LDA": -10.5, "methods_agree_on_the_sign": "yes"}, "the permittivity between fields of ±1 MV/cm along the most polarisable axis": {"r²SCAN+rVV10": 14.5, "PBEsol": 15.4, "LDA": 11.2, "methods_agree_on_the_sign": "yes"}, "the gap, in eV": {"r²SCAN+rVV10": -1.11, "PBEsol": -0.96, "LDA": -0.89, "HSE06": -1.13, "dielectric-dependent hybrid": -1.23, "methods_agree_on_the_sign": "yes"}}, "r²SCAN+rVV10_structure": {"cell_A": [[8.077, -0.01, -0.012], [-0.01, 8.094, 0.01], [-0.012, 0.01, 8.116]], "fractional_positions": {"Sr": "0.0006 0.0122 0.4927; 0.9979 0.5128 0.9924; 0.0014 0.5005 0.4917; 0.4996 0.9930 0.0140; 0.5007 0.9902 0.5102; 0.5020 0.4963 0.0055; 0.5010 0.4910 0.5137", "Hf": "0.2488 0.2482 0.2460; 0.2478 0.2464 0.7533; 0.2470 0.7512 0.2507; 0.7526 0.2466 0.7548; 0.7523 0.7523 0.2505; 0.7535 0.7533 0.7514", "Nb": "0.2491 0.7524 0.7531; 0.7527 0.2493 0.2487", "O": "0.2973 0.2357 0.9991; 0.9914 0.2235 0.2349; 0.2877 0.9998 0.2764; 0.2218 0.2740 0.4985; 0.0004 0.2962 0.7695; 0.2274 0.9926 0.7135; 0.2304 0.7619 0.9920; 0.9995 0.7690 0.3015; 0.2132 0.4998 0.2236; 0.2823 0.7234 0.5067; 0.0075 0.7129 0.7228; 0.2848 0.5068 0.7690; 0.7104 0.2352 0.0069; 0.5063 0.2864 0.2768; 0.7141 0.0067 0.2753; 0.7762 0.2737 0.4925; 0.5001 0.2247 0.7130; 0.7723 0.0005 0.7065; 0.7678 0.7570 0.0005; 0.4987 0.7225 0.2208; 0.7820 0.4935 0.2270; 0.7136 0.7213 0.5004; 0.4940 0.7876 0.7752; 0.7137 0.4997 0.7687"}}, "notes_on_the_results": {"doubts": ["In r²SCAN+rVV10, PBEsol and the LDA the cell is polar, so its permittivity may be a frozen ferroelectric's, and far from that at room temperature."]}, "run_times": ["a search with the learned potential PET-MAD (39 atoms): 224 s on 16 vCPUs (Intel Xeon).", "PBEsol relaxation in VASP, 4 runs (39 atoms): 393 to 563 s each on 32 vCPUs (AMD EPYC).", "PBEsol forces on displaced atoms in VASP, 13 runs (39 atoms): 1,407 to 2,948 s each on 32 vCPUs (AMD EPYC, Intel Xeon).", "r²SCAN+rVV10 relaxation in VASP (39 atoms): 1,303 s on 32 vCPUs (AMD EPYC).", "PBEsol permittivity and Born charges by perturbation theory in VASP, 2 runs (39 atoms): 2,031 to 2,135 s each on 32 vCPUs (AMD EPYC, Intel Xeon).", "r²SCAN+rVV10 forces on displaced atoms in VASP, 10 runs (39 atoms): 693 to 1,962 s each on 32 vCPUs (AMD EPYC, Intel Xeon).", "r²SCAN+rVV10 relaxation under constant forces in VASP, 3 runs (39 atoms): 494 to 1,540 s each on 32 vCPUs (AMD EPYC, Intel Xeon).", "r²SCAN+rVV10 levels on a fine mesh in VASP (39 atoms): 962 s on 32 vCPUs (AMD EPYC).", "PBEsol relaxation under constant forces in VASP, 2 runs (39 atoms): 319 to 439 s each on 32 vCPUs (AMD EPYC, Intel Xeon).", "PBEsol levels on a fine mesh in VASP, 2 runs (39 atoms): 564 to 687 s each on 32 vCPUs (AMD EPYC).", "LDA relaxation in VASP (39 atoms): 563 s on 32 vCPUs (AMD EPYC).", "LDA forces on displaced atoms in VASP, 4 runs (39 atoms): 449 to 1,235 s each on 32 vCPUs (AMD EPYC, Intel Xeon).", "LDA permittivity and Born charges by perturbation theory in VASP (39 atoms): 1,474 s on 32 vCPUs (Intel Xeon).", "LDA relaxation under constant forces in VASP, 2 runs (39 atoms): 297 to 333 s each on 32 vCPUs (AMD EPYC, Intel Xeon).", "LDA levels on a fine mesh in VASP (39 atoms): 643 s on 32 vCPUs (AMD EPYC).", "HSE06 single point in VASP (39 atoms): 1,371 s on 32 vCPUs (Intel Xeon).", "dielectric-dependent hybrid single point in VASP (39 atoms): 1,527 s on 32 vCPUs (AMD EPYC)."]}